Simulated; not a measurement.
{"formula": "CoMn2RuN4", "space_group": "P1", "property": "electric field gradients and quadrupole couplings", "method": {"name": "r²SCAN", "program": "dft", "known_error": "In our tests on 74 crystals, none a known magnet or with a U, 83 quadrupole couplings lay typically 10% from the measured ones, but small ones can be far off, and in four salts with nearly degenerate d orbitals Fe's Mössbauer splittings were mostly 1.6 to 3 times too large."}, "notes": ["The gradients are for atoms at rest. Vzz is the tensor's principal value of largest size. A coupling is the size of eQVzz/h, for the isotope's tabulated quadrupole moment Q (Stone, IAEA, INDC(NDS)-0833, 2021). A site's number counts its element's sites in the structure's order.", "The gradients are those of the magnetic state, whose order, uneven filling of the orbitals or slight distortion can give a site a gradient or an asymmetry that the structure's symmetry forbids. Where it makes a site's atoms differ, the largest is given. An NQR line leaves out the hyperfine field of that order, which would split it.", "The remaining notes are on the crystal's structure and ground state.", "r²SCAN can give a metal moments that are too large, or that the real one lacks, and can choose the wrong order.", "r²SCAN puts the magnetic metals Cr, Fe and Co too low in energy beside many of their compounds, so this crystal's energy above the hull may be too high."], "caution": "Some of these results are doubtful; see the notes after them.", "structure": {"cell": {"a": 4.302, "b": 4.475, "c": 5.344, "alpha": 114.45, "beta": 113.18, "gamma": 90.14}, "sites": [["Co", "1a", 0, 0, 0], ["Mn", "1a", 0.5708, 0.5011, 0.0175], ["Mn", "1a", 0.7928, 0.2749, 0.5154], ["Ru", "1a", 0.2738, 0.7194, 0.5073], ["N", "1a", 0.1744, 0.6294, 0.795], ["N", "1a", 0.4001, 0.3547, 0.2402], ["N", "1a", 0.6474, 0.1204, 0.7364], ["N", "1a", 0.9131, 0.8955, 0.276]], "relaxed_in": "r²SCAN", "starting_structure": "a calculated one from the Open Quantum Materials Database"}, "values": {"sites": {"Co": {"Vzz_1e21_V_per_m2": -1.37, "asymmetry": 0.47, "Vzz_axis": "at 24° to its shortest bond (to N)", "isotope": "59Co", "quadrupole_coupling_size_MHz": 13.9, "highest_NQR_line_MHz": 2.92}, "Mn1": {"Vzz_1e21_V_per_m2": -3.05, "asymmetry": 0.6, "isotope": "55Mn", "quadrupole_coupling_size_MHz": 24.4, "highest_NQR_line_MHz": 6.89}, "Mn2": {"Vzz_1e21_V_per_m2": -2.99, "asymmetry": 0.55, "isotope": "55Mn", "quadrupole_coupling_size_MHz": 23.9, "highest_NQR_line_MHz": 6.8}, "Ru": {"Vzz_1e21_V_per_m2": 4.92, "asymmetry": 0.87, "isotope": "101Ru", "quadrupole_coupling_size_MHz": 54.7, "highest_NQR_line_MHz": 14.8}, "N1": {"Vzz_1e21_V_per_m2": 1.62, "asymmetry": 0.51, "isotope": "14N", "quadrupole_coupling_size_MHz": 0.803, "highest_NQR_line_MHz": 0.704}, "N2": {"Vzz_1e21_V_per_m2": -1.13, "asymmetry": 0.72, "isotope": "14N", "quadrupole_coupling_size_MHz": 0.56, "highest_NQR_line_MHz": 0.521}, "N3": {"Vzz_1e21_V_per_m2": 1.23, "asymmetry": 0.27, "isotope": "14N", "quadrupole_coupling_size_MHz": 0.607, "highest_NQR_line_MHz": 0.497}, "N4": {"Vzz_1e21_V_per_m2": 1.15, "asymmetry": 0.77, "isotope": "14N", "quadrupole_coupling_size_MHz": 0.568, "highest_NQR_line_MHz": 0.536}}}, "ground_state": {"method": "r²SCAN", "program": "dft", "energy_above_hull_meV_per_atom": 156, "magnetic_order": "antiferromagnetic"}, "notes_on_the_results": {"notes": ["By Löwdin's projections, Co's d orbitals hold 7.52 electrons, and dxy + dx²−y² − (dxz + dyz)/2 − dz² is +0.05, with z along the axis of Vzz. These counts move charge from anions to cations, so they compare only between sites with like neighbours, and to about 0.03 electron. A positive imbalance makes Vzz more positive, but uneven p orbitals, which aren't counted, often outweigh it.", "At Mn1, Mn2, Ru, N1, N2, N3 and N4, a coarser mesh of k-points may change the gradient by up to a quarter, or by 0.04 × 10²¹ V/m² where it is small.", "Where the asymmetry is near 1, Vzz's sign and axis say little.", "The remaining notes are on the crystal's structure and ground state.", "The crystal's relaxation began in space group I-4 with 8 atoms in the primitive cell, and didn't keep that symmetry.", "Against the structure on which the magnetic orders were first compared, the lowest one's relaxation strains the crystal by up to 2.3% and shifts atoms by up to 0.16 Å."]}, "run_times": {"this_property": ["r²SCAN single point with electric field gradients, 2 runs (16 atoms, spin-polarised): 2.3 min (528 k-points) and 3.4 min (1,120 k-points) on 16 vCPUs (AMD EPYC).", "r²SCAN single point (16 atoms, 512 k-points, spin-polarised): 3.6 min on 16 vCPUs (Intel Xeon).", "Together these used 2.5 vCPU-hours."]}}